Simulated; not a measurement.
{"formula": "BaBi2S4", "space_group": "Cmcm", "property": "surface energy and band edges", "of": {"face": "(0 0 1)", "terminations": ["BaS, with S at 1.88 Å beneath it as cut", "S, with Bi at 0.62 Å beneath it as cut"]}, "method": {"name": "r²SCAN+rVV10 on a slab, with HSE06 for the band edges that are marked so", "program": "dft", "known_error": "In our tests on ten faces, ionisation energies were on average 0.4 eV off in HSE06 and 0.8 in r²SCAN, and up to 1.1 and 1.7 too low (MgO), and seven faces' affinities 0.3 and 0.4 eV off on average, and up to 0.9 and 1.2; the surface energy is untested."}, "notes": ["The slab's two sides differ, so its energy and stress are their means, and any pair of numbers is in the order of the terminations.", "The slab is bare and stoichiometric. A learned potential (PET-OMat) chose its cut and starting positions, from which r²SCAN+rVV10 relaxed it, with its middle held. A reconstruction may have been missed.", "The remaining notes are on the crystal's structure and ground state.", "The ground state's two gaps alone don't show whether spin–orbit coupling has inverted the bands.", "Without spin–orbit coupling, the gap in r²SCAN+rVV10 of a compound of Pb, Bi or Po can be far wider than the real one, as it is in PbTe and Bi₂Te₃.", "With spin–orbit coupling a gap in r²SCAN+rVV10 is usually too narrow, unless the bands are inverted, so it needn't be nearer the real one than the gap without."], "caution": "Some of these results are doubtful; see the notes after them.", "values": {"mean_surface_energy_J_per_m2": 0.49, "ionisation_energy_eV": [4.56, 5.76], "electron_affinity_eV": [3.39, 4.58], "ionisation_energy_hse06_eV": [4.75, 5.94], "electron_affinity_hse06_eV": [3.29, 4.49], "mean_tensile_surface_stress_averaged_over_directions_N_per_m": -0.4, "outer_atoms_move_out_from_slab_middle_A": [{"Ba": -0.42, "S": 0.09}, {"S": 0.03}]}, "structure": {"cell": {"a": 4.101, "b": 13.447, "c": 13.808}, "sites": [["Ba", "4c", 0, 0.112, 0.25], ["Bi", "8f", 0, 0.3659, 0.0696], ["S", "4a", 0, 0, 0], ["S", "4c", 0, 0.4428, 0.25], ["S", "8f", 0, 0.2674, 0.6142]], "relaxed_in": "r²SCAN+rVV10", "starting_structure": "a calculated one from the Alexandria database", "slab": {"atoms": 28, "thickness_A": 27.6, "surface_cell": {"a": 4.1, "b": 7.03, "gamma": 73.0}}}, "ground_state": {"method": "r²SCAN+rVV10", "program": "dft", "energy_above_hull_meV_per_atom": 32, "magnetic_order": "none"}, "notes_on_the_results": {"notes": ["The cut breaks 7.3 Ba–S (3.22 Å) and 3.6 Bi–S (2.70 Å) bonds per nm², besides 3.6 Ba–S (3.77 Å) contacts, for the two new faces together.", "The values leave out spin–orbit coupling, which takes the crystal's gap from 1.17 to 0.51 eV, and can move both band edges. If it inverts the bands, the real face may have states that cross the gap.", "The remaining notes are on the crystal's structure and ground state.", "The crystal lies 32 meV per atom above another structure of this formula, one from the Materials Project in space group P-6."]}, "run_times": {"this_property": ["The learned potential PET-OMat, first guess at the structure, which DFT may not use (14 atoms): 10 s on 4 vCPUs (AMD EPYC).", "The learned potential PET-OMat, screening and relaxations of candidate slabs, 3 runs (at most 128 atoms): from 54 s (1 face) to 7.7 min (13 faces) on 16 vCPUs (AMD EPYC), summing to 10 min.", "r²SCAN+rVV10 relaxation in a fixed cell, 6 runs (cell with vacuum): from 11 s (14 atoms, 16 k-points, 5 steps) to 1.8 min (112 atoms, 4 k-points, 6 steps) on 16 vCPUs, summing to 5.3 min.", "r²SCAN+rVV10 single point, 8 runs (cell with vacuum): from 8 s (70 atoms, 1 k-point) to 55 s (112 atoms, 4 k-points) on 16 vCPUs, summing to 3.8 min.", "r²SCAN+rVV10 single point, 5 runs (14 atoms): from 11 s (30 k-points) to 20 s (15 k-points, cell with vacuum) on 4 vCPUs (Intel Xeon), summing to 72 s.", "r²SCAN+rVV10 single point with band energies, 3 runs (cell with vacuum): from 61 s (28 atoms, 15 k-points, bands at 32 k-points) to 1.9 min (112 atoms, 4 k-points, bands at 12 k-points) on 16 vCPUs, summing to 4.8 min.", "r²SCAN+rVV10 single point with band energies, 2 runs (14 atoms, bands at 1 k-point): 12 s (40 k-points) and 18 s (24 k-points) on 4 vCPUs (Intel Xeon).", "HSE06 single point with band energies (14 atoms, 40 k-points, bands at 2 k-points): 21 s on 16 vCPUs (AMD EPYC).", "HSE06 single point, 3 runs (cell with vacuum): from 15 s (14 atoms, 9 k-points) to 96 s (70 atoms, 1 k-point) on 16 vCPUs, summing to 3.1 min.", "Together these used 7.5 vCPU-hours.", "These runs were for 3 cuts of its faces together."]}}